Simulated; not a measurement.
{"formula": "NaSH", "space_group": "P2_1/m", "property": "effective masses", "method": {"name": "r²SCAN without spin–orbit coupling or phonons, as the bare bands' conductivity masses, averaged over each edge's carriers at 300 K", "program": "The DFT code and BoltzTraP2 26.3.1", "known_error": "In our tests against HSE06 with spin–orbit coupling, r²SCAN's mean masses were 8% off for the electrons of 12 semiconductors and 13% off for the holes of nine, which were mostly too light."}, "notes": ["A carrier's mass is the harmonic mean over directions.", "The distance to the next band is the least at one k-point, among the states within 0.1 eV of the edge.", "The remaining notes are on the crystal's structure and ground state.", "The gap in r²SCAN is typically 20 to 30% too narrow, by our tests."], "structure": {"cell": {"a": 3.916, "b": 4.448, "c": 5.937, "beta": 99.85}, "sites": [["Na", "2e", 0.2374, 0.25, 0.2669], ["H", "2e", 0.5482, 0.25, 0.8965], ["S", "2e", 0.244, 0.25, 0.7513]], "relaxed_in": "r²SCAN", "starting_structure": "a calculated one from the Materials Project"}, "values": {"electron_mass_mₑ": 0.38, "electron_masses_by_direction_mₑ": {"at 18° from [101]": 0.55, "across that direction": 0.33}, "electron_density_of_states_mass_mₑ": 0.39, "effective_density_of_conduction_states_at_300_K_per_cm3": 6e+18, "conduction_bottom_at": "Γ", "distance_to_the_next_conduction_band_eV": 0.68, "hole_mass_mₑ": 1.4, "hole_masses_by_direction_mₑ": {"at 13° from [10−1]": 0.91, "along b": 1.6, "at 10° from [101]": 2.5}, "hole_density_of_states_mass_mₑ": 3.7, "effective_density_of_valence_states_at_300_K_per_cm3": 1.8e+20, "valence_top_at": "Γ", "distance_to_the_next_valence_band_eV": 0.0}, "ground_state": {"method": "r²SCAN", "program": "dft", "energy_above_hull_meV_per_atom": 0, "magnetic_order": "none"}, "run_times": {"this_property": ["r²SCAN single point with band energies, 6 runs (6 atoms, 90 k-points): from 5 s (bands at 1 k-point) to 9 s (bands at 284 k-points) on 4 vCPUs (AMD EPYC), summing to 44 s.", "BoltzTraP2, band interpolation and Boltzmann transport (6 atoms, 3 bands, 675 irreducible k-points): 11 s on 4 vCPUs (AMD EPYC).", "Together these used 3.7 vCPU-minutes."]}}